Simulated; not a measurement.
{"formula": "MgSiAs2", "space_group": "I-42d", "property": "second-order optical susceptibility", "method": {"name": "r²SCAN perturbation theory to third order, for the electrons at low frequency with the ions held", "program": "The DFT code, with our own scripts for the figures over directions", "known_error": "The error of these figures isn't known, since our tests against measurement counted no such run."}, "notes": ["The response has local fields but no excitons, and keeps r²SCAN's own gap, which is about 1.5 eV on its k-mesh, though a mesh can miss the band edges.", "The remaining notes are on the crystal's structure and ground state.", "The gap in r²SCAN is typically 20 to 30% too narrow, by our tests."], "caution": "Some of these results are doubtful; see the notes after them.", "structure": {"cell": {"a": 5.917, "c": 10.686}, "sites": [["Mg", "4a", 0, 0, 0], ["Si", "4b", 0, 0, 0.5], ["As", "8d", 0.2865, 0.25, 0.125]], "relaxed_in": "r²SCAN", "starting_structure": "a calculated one from the Materials Project"}, "values": {"powder_d_pm_per_V": null, "largest_d_with_pump_and_harmonic_polarised_alike_pm_per_V": null}, "ground_state": {"method": "r²SCAN", "program": "dft", "energy_above_hull_meV_per_atom": 0, "magnetic_order": "none"}, "notes_on_the_results": {"notes": ["This run failed a check, so its figures are only in these notes, as calculated, and aren't given as values. The program's own bound on the numerical error of its third-order response, in r²SCAN, stayed over a quarter of the largest entry on the meshes that were tried.", "d = χ⁽²⁾/2 in pm/V, with x, y and z along a, b and c: d₁₄ = +61.4, and symmetry gives the rest.", "Kurtz and Perry's root mean square over orientations, as for a powder, is 51.9 pm/V. With the pump and its harmonic polarised alike, d reaches 70.9 pm/V, at θ = 55° from z and φ = 45° from x.", "The electrons' refractive index at low frequency is 2.931 for light polarised across c and 2.997 along it. Miller's ratio, the powder's d over the cube of the mean susceptibility of 7.72, is 0.113 pm/V.", "The k-points, the basis and the real-space grids leave an error of up to about 46% of the largest entry of χ⁽²⁾. That is the program's own bound, whose part from the k-points was 2 to 25 times the true error in our tests."]}, "run_times": {"this_property": ["r²SCAN DFPT Raman tensors and χ⁽²⁾ with their ground state, 2 runs (8 atoms, 6×6×6 k-mesh for the field's response in a reduced basis): 10 min (4×4×4 k-mesh) and 11 min (6×6×6 k-mesh) on 16 vCPUs."]}}